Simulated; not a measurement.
{"formula": "Cu3ZnMn4O12", "space_group": "Im-3", "property": "magnetic ground state among collinear orders", "method": {"name": "r²SCAN+U (U = 1.7 eV on Mn)", "program": "dft", "known_error": "On oxides and halides with a U in our tests, it told rightly whether a magnet has a net moment or is an antiferromagnet in 158 of 184, missed measured ordered moments by 0.3 μB on average, and gave an order to 10 of 11 that really have none. Its competing phases and elements may have used any of our builds. Put on one zero, their energies agreed within 0.13 meV per atom in nine of ten, but about one magnetic run in fifty ended in another state."}, "notes": ["The moments are spins alone, and a site's is that within a sphere whose radius is about 0.4 of its atom's shortest bond.", "r²SCAN binds monovalent Cu in oxides too weakly against divalent Cu and the metal, by about 0.1 eV for each Cu atom in our test against measurement. So it makes Cu₂O unstable against CuO and Cu, though the real one is stable."], "caution": "Some of these results are doubtful; see the notes after them.", "structure": {"cell": {"a": 7.16}, "sites": [["Cu", "6b", 0, 0.5, 0.5], ["Zn", "2a", 0, 0, 0], ["Mn", "8c", 0.25, 0.25, 0.25], ["O", "24g", 0, 0.1793, 0.3]], "relaxed_in": "r²SCAN+U (U = 1.7 eV on Mn)", "starting_structure": "a calculated one from the Alexandria database"}, "values": {"magnetic_order": "ferrimagnetic", "kind_of_order_is_decided_in_this_method": true, "net_moment_μB_per_formula_unit": 9.0, "magnetisation_T": 0.57, "site_moments_μB": {"Cu": -0.62, "Mn": 2.56, "O": -0.07}, "list_of_orders": [{"order": "the ground state's order (spins opposed in all of the Cu–Mn pairs at 3.12 Å and none of the Mn–Mn pairs at 3.60 Å)", "energy_meV_per_magnetic_atom": -67}, {"order": "spins opposed in 3/4 of the Cu–Mn pairs at 3.12 Å and half of the Mn–Mn pairs at 3.60 Å", "energy_meV_per_magnetic_atom": -50}, {"order": "spins opposed in 2/3 of the Cu–Mn pairs at 3.12 Å and none of the Mn–Mn pairs at 3.60 Å", "energy_meV_per_magnetic_atom": -42}, {"order": "spins opposed in half of the Cu–Mn pairs at 3.12 Å and all of the Mn–Mn pairs at 3.60 Å", "energy_meV_per_magnetic_atom": -31}, {"order": "parallel spins", "energy_meV_per_magnetic_atom": 0}]}, "ground_state": {"method": "r²SCAN+U", "program": "dft", "energy_above_hull_meV_per_atom": 86}, "notes_on_the_results": {"notes": ["By their coarse meshes of k-points, the list's energies can be several meV off.", "Spins are opposed in all of the Cu–Mn pairs at 3.10 Å and in none of the Cu–Cu pairs at 3.58 Å. The pairs that O bridges at over 140° are Mn–O–Mn at 3.58 Å (142°), all parallel.", "This is the lowest state found from 15 collinear starts. The list's distances and energies, per Cu or Mn atom, are from rougher runs with fewer k-points, on the structure relaxed from parallel spins. With the two compared states relaxed and with the full k-points, this state lies 76 meV per Cu or Mn atom below parallel spins. The list leaves out further states, from −38 up.", "The electrons with a U may settle in several states, and this is the lowest that a search found in this cell.", "The crystal has moments on Cu, which has no U, and in our tests on such compounds so narrow a gap in r²SCAN+U was typically a seventh of HSE06's."]}}